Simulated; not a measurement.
{"formula": "Hf4O", "space_group": "Fdd2", "property": "Bader charges", "method": {"name": "r²SCAN, with Bader's analysis of the density", "program": "our DFT code", "known_error": "In our tests on over 100 crystals, our DFT code's and VASP's mean charges of an element differed by 0.01 e in the median, and by about 0.3 e at most, in perchlorates, where our DFT code's match a calculation with all the electrons."}, "notes": ["Sites are numbered by element in the order of the structure's list, and are given only where an element's atoms differ by 0.05 e or more.", "A Bader charge is not an oxidation state: in a salt it's usually smaller, and in an alloy it also counts how the atoms share the space.", "Our own script averages the atoms' charges, and gives any maximum of the density on a bond between two like atoms of a non-metal or metalloid to those atoms.", "Electrons between the atoms, as in an electride, count as an atom's unless the density has a maximum there.", "The values leave out spin–orbit coupling."], "structure": {"cell": {"a": 10.141, "b": 11.18, "c": 6.442}, "sites": [["Hf", "16b", 0.1228, 0.1674, 0], ["Hf", "16b", 0.1236, 0.165, 0.5053], ["O", "8a", 0, 0, 0.4972]], "relaxed_in": "r²SCAN", "starting_structure": "a calculated one from the Alexandria database"}, "values": {"mean_charges_e": {"Hf": 0.38, "O": -1.51}, "charges_of_unlike_sites_e": {"Hf1": 0.24, "Hf2": 0.52}, "mean_basin_volumes_Å3": {"Hf": 20.4, "O": 9.8}}, "ground_state": {"method": "r²SCAN", "program": "our DFT code", "energy_above_hull_meV_per_atom": 11, "magnetic_order": "none"}, "notes_on_the_results": {"notes": ["The remaining notes are on the crystal's structure and ground state.", "Another structure of this formula, one built by analogy with a form of Zr₄O, in space group R-3, lies 8 meV per atom below the crystal."]}, "run_times": {"this_property": ["Our DFT code, r²SCAN single point with Bader charges (10 atoms, 8×8×8 k-mesh): 1.8 min on 4 vCPUs (AMD EPYC)."]}}